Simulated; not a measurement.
{"property": "adsorption energy", "adsorbate": "P(OMe)3", "adsorbate_name": "trimethoxyphosphine", "adsorbate_formula": "C3H9O3P", "surface": "α-cristobalite SiO₂(101) with 4.9 single silanols per nm²", "series": ["Adsorption of compounds of P on α-cristobalite SiO₂(101) with 4.9 single silanols per nm², changing the ligands", "Adsorption of the compounds M(OMe)3 on α-cristobalite SiO₂(101) with 4.9 single silanols per nm², changing the central atom M", "Adsorption of P(OMe)3 on the metals, nitrides and oxides that meet in selective deposition, changing the surface"], "definition": "The energy of the slab with one adsorbate, less those of the relaxed clean slab and the free adsorbate, so that a negative one means binding. It has no zero-point, thermal or spin–orbit term.", "method": "Plane-wave PAW DFT, with a dipole correction and Gaussian smearing of 0.01 eV, extrapolated to none. r²SCAN+rVV10 relaxed the slabs at a cutoff of 570 eV with the Γ point. rev-vdW-DF2, RPBE-D3, HSE06-D3 and ωB97M-V are self-consistent single points on those structures, at 510 eV (570 for ωB97M-V). D3 is the dftd3 library's, with zero damping for RPBE and Becke–Johnson damping for HSE06. The free adsorbate is in a box, at Γ, relaxed from a conformer that the learned potential OrbMol chose. The DFT code's cutoffs are the middle of a smooth edge, and its single points have its search for lower electronic states. The slab's runs have no spin, and that with the adsorbate was tested for a magnetic state.", "slab": "The slab was cut from the bulk crystal, with two sheets of tetrahedra. Its lowest layers are held at the bulk's places, and their cut bonds are capped with H. Its top was annealed with the learned potential PET-MAD-S 1.6, and r²SCAN+rVV10 then chose among several forms. Its cell has 64 O, 32 Si and 16 H, and one adsorbate on one side, which is 0.61 per nm².", "search": "The learned potential PET-MAD with D3 and another learned potential proposed poses from 240 starts and 48 further moves. DFT took a few steps in 10 trials, and went on to relax 4. The search was for the whole molecule, and didn't look for its reactions, whose products may lie much lower. Starts were put in contact, so a barrier may lie between the gas and a structure here.", "known_errors": "Against 14 measured energies of small molecules on hydroxylated silica, r²SCAN+rVV10 failed our check. It missed them by 0.51 eV on average (95% of their mean), mostly binding too strongly, and changes between like cases by 0.30 eV (326%). The other methods' errors in the energies were 83% in rev-vdW-DF2, 78% in RPBE-D3, 101% in HSE06-D3 and 93% in ωB97M-V. All but one of those cases set a powder against the best site of a small patch of glass, which has deep hollows and strained Si. They leave out additions across a Si–O bond, by a rule made after the first results. On quartz, the one crystal, r²SCAN+rVV10's error was 5%. None of those adsorbates had P. In 76 adsorptions of molecules on silicon and, less often, its oxide and nitride, mostly weak ones, the mean differences from our values corrected to CCSD(T) were 8% (0.05 eV) for r²SCAN+rVV10, 10% for rev-vdW-DF2, 12% for ωB97M-V, 15% for RPBE-D3 and 17% for HSE06-D3. In 70 random cases, two searches that were at least as thorough as this one differed by over 0.05 eV in five (by up to 1.2 eV, or about 50%), and in a sixth only one of them found a minimum with the molecule whole. So a lower structure is missed in a few per cent or more. In 25 cases, 1.3 to 2 times the area moved the energy by 0.02 eV on average (1%), and 0.19 at most. In 27 cases on nine crystalline faces, a slab half as thick again moved it by 0.01 eV on average (1%) and 0.08 at most, but on rutile TiO₂(110) the thickness moved it by up to 0.3 eV (12%).", "adsorption_energy_eV": {"r²SCAN+rVV10": -0.82, "rev-vdW-DF2": -0.76, "RPBE-D3": -0.74, "HSE06-D3": -0.87, "ωB97M-V": -0.83}, "agreement": "The 5 functionals agree on the sign. They span 0.13 eV, or 16% of r²SCAN+rVV10's value.", "log10_of_the_desorption_rate_per_s": {"about": "Only an estimate, which takes the binding energy for the barrier. Its prefactor of 1e16 per second is assumed, and could be off by two or three powers of ten. Each 0.1 eV of error in the energy is about another, and r²SCAN+rVV10 mostly binds too strongly, so the true rate is probably higher, and may lie outside the range. A reaction may come first.", "150 °C": {"r²SCAN+rVV10": 6, "range_over_the_functionals": [6, 7]}, "300 °C": {"r²SCAN+rVV10": 9, "range_over_the_functionals": [8, 9]}}, "in_r²SCAN+rVV10": {"geometry": {"about": "A bond here is a distance within 0.4 Å of the sum of two covalent radii, or 0.3 Å with H.", "binding": "No atom of it is within bonding distance of the surface. It accepts 2 hydrogen bonds.", "hydrogen_bonds_ang": [{"surface O–H···O": 1.78}, {"surface O–H···O": 1.87}], "height_of_its_lowest_O_over_the_outermost_O_ang": 1.27, "its_most_changed_bonds_free_and_adsorbed_ang": {"P–O": [[1.609, 1.639], [1.646, 1.632], [1.63, 1.617]], "C–O": [[1.428, 1.451], [1.438, 1.449], [1.428, 1.432]]}, "largest_move_in_the_slab_but_for_H_ang": {"O": 0.36}, "shortest_distance_to_its_periodic_images_ang": 9.02}, "parts_of_the_energy_eV": {"straining_the_slab": 0.21, "straining_the_adsorbate": 0.1, "joining_the_two_in_those_shapes": -1.13}, "rVV10's_term_within_the_whole_eV": -0.3, "bader_charges_e": {"net_on_the_adsorbate's_atoms": 0.05, "at_its_closest_bonds_before_and_after": {"surface H (which had bonds to 1 O)": [0.62, 0.64], "adsorbate O (which had bonds to 1 C and 1 P)": [-1.36, -1.36]}}, "dipole_of_the_free_adsorbate_debye": 1.64, "shift_of_the_vacuum_level_on_adsorption_eV": -0.73, "other_relaxed_structures": [{"binding": "No atom of it is within bonding distance of the surface. It accepts 3 hydrogen bonds.", "energy_from_the_same_zero_eV": -0.79}, {"binding": "No atom of it is within bonding distance of the surface, and it has no ordinary hydrogen bond.", "energy_from_the_same_zero_eV": -0.69}], "structure": {"about": "In Å, from the slab's nearest atom, with z along the outward normal.", "cell_ang": [[12.857, 0.0, 0.0], [-2.052, 12.692, 0.0], [0.0, 0.0, 29.0]], "adsorbate": ["P -1.97 0.92 1.79", "C -1.78 -0.06 4.20", "O -2.66 0.30 3.13", "H -2.40 -0.25 5.07", "H -1.08 0.75 4.42", "H -1.22 -0.96 3.95", "C -1.88 -1.76 1.11", "O -1.31 -0.42 1.12", "H -2.45 -1.90 0.20", "H -2.52 -1.90 1.98", "H -1.04 -2.46 1.14", "C -4.59 0.48 1.08", "O -3.34 1.22 0.98", "H -4.41 -0.59 1.01", "H -5.21 0.82 0.25", "H -5.07 0.72 2.03"], "nearest_atoms_of_the_slab": ["H 0.00 0.00 0.00", "H -3.25 2.83 0.04", "O -3.60 -0.99 -1.70", "O -5.08 -2.72 -0.34", "O 0.60 0.31 -0.70", "O -3.19 3.45 -0.71", "Si -4.86 -2.00 -1.78", "H -4.99 -3.68 -0.32", "O -7.26 2.23 -1.68", "O -1.09 -0.83 -2.48", "O -6.18 -1.14 -2.11", "O -4.80 2.33 -2.57", "O -2.44 1.37 -2.21", "O -2.45 -4.28 -2.13", "Si -2.56 -0.18 -2.66", "O 0.12 -4.12 -1.67", "Si -3.28 2.75 -2.17", "O -8.67 0.61 -0.24", "H 0.43 2.76 -0.21", "Si 0.44 -0.41 -2.15", "O -1.49 -5.85 -0.33", "Si -6.26 3.00 -2.68"]}}, "orbital_levels_from_the_vacuum_eV": {"about": "A thin slab's edges differ from a thick crystal's, and may be those of either face. An empty level within 1.2 eV of the vacuum is left out.", "r²SCAN+rVV10": {"clean_slab_over_the_whole_zone": {"highest_filled": -8.31, "lowest_empty": -1.59}, "free_adsorbate": {"highest_filled": -5.88}, "with_the_adsorbate_on_the_mesh": {"highest_filled": -6.54, "shares_of_those_on_the_adsorbate": [0.96]}}, "HSE06": {"clean_slab_over_the_whole_zone": {"highest_filled": -9.17, "lowest_empty": -1.4}, "free_adsorbate": {"highest_filled": -6.54}, "with_the_adsorbate_on_the_mesh": {"highest_filled": -7.16, "shares_of_those_on_the_adsorbate": [0.97]}}}, "runs_below": "They are those on the slab with its adsorbate, and any that ran out of memory. The references' had like inputs, and are left out with their warnings. The first steps were stopped after six on purpose, which the DFT code can call a failure.", "run_times": ["relaxations with a learned potential, and not DFT (128 atoms): 47 s on one shared H100.", "search for poses with the learned potential PET-MAD-S 1.6.0 and D3 (128 atoms): 2,338 s on 16 vCPUs (AMD EPYC).", "r²SCAN+rVV10 first steps from several poses in the DFT code, 3 runs (128 atoms): 208 to 588 s each on 8 vCPUs (AMD EPYC).", "r²SCAN+rVV10 relaxation, 4 runs (128 atoms): 249 to 388 s each on 8 vCPUs (AMD EPYC, Intel Xeon).", "r²SCAN+rVV10 single point, 3 runs (128 atoms): 153 to 305 s each on 8 vCPUs (AMD EPYC).", "rev-vdW-DF2 and RPBE single points (128 atoms): 64 s on 8 vCPUs (AMD EPYC).", "HSE06 single point (128 atoms): 22 s on one H200.", "ωB97M-V single point (128 atoms): 20 s on one H200."]}